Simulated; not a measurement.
{"material": "amorphous SiO₂/largely crystalline HfO₂ with an oxide layer of 50% Ag and 50% Dy", "family": "dipole layers between amorphous silica and largely crystalline hafnia", "design": {"dopant": "Ag", "codopant": "Dy", "share": 50}, "added_cations_1e14_per_cm2": {"Ag": 3.63, "Dy": 3.63}, "method": "Learned potentials made this structure. NEP89 quenched the two films, and PET-MAD relaxed them, and then, with every mass set to 25 u, melted the middle of the stack at 5000 K, held it at 3200 K for 4.5 ps, cooled it to 1400 K in 9 ps and then to 100 K, and relaxed it. r²SCAN in our DFT code at 500 eV (PAW, Γ point, dipole correction) then relaxed it for up to 12 steps, towards 0.12 eV/Å. Atoms tagged 0 stayed where the potentials put them, and those tagged 2 moved as one body. The undoped stacks' and crystalline oxides' values were calculated beforehand in our DFT code, with the same PAW files. A threshold shift is the vacuum step of a blank, which is the same stack with a layer of HfO₂, less this stack's. The learned potential is poor for open 4f shells, so it melted Y in place of Dy, and only the DFT relaxation tells the two apart. There Dy is trivalent, with its 4f electrons held in the core, so their levels are left out of the gap.", "check_against_measurements": "This method missed its check: for six elements, differences between mean shifts were 0.32 V off, where 0.25 was allowed and predicting no change gives 0.44. That supports a large change's direction, and not its size. The other quantities are unchecked. No measured shift was compared for Ag. Measured with Dy alone, in other stacks: about −0.25 V from a 1 nm cap, of which an unknown share reached the interface (Van Elshocht et al., Journal of Vacuum Science and Technology B 27, 209, 2009).", "limits": "There is no silicon channel, gate metal or fixed charge, and the layer was put at the interface by hand. The potentials have no explicit long-range electrostatics. PET-MAD's energies favour large dipoles more than r²SCAN's do, so it probably exaggerates differences between layers. The slab's free faces can set its gap. The melt's height is fixed by an assumed volume for each oxide, which the added thickness mostly repeats.", "note": "This is one small glass. Its step scatters from glass to glass by 0.6 to 1.2 V, depending on the layer, so only the mean of many is a prediction. A state's shares are as our DFT code divides it among the atoms, and another division would give other shares.", "caution": "Some of these results are doubtful; see the notes after them.", "zero_of_the_shifts": "The blank only adds HfO₂ to HfO₂, which should shift nothing, yet its vacuum step lies 0.26 ± 0.05 V from that of the stack with no layer, for an unknown cause. So the zero of these shifts is unsure by about that much, and those from the blank were mostly more negative than the measured ones.", "threshold_shift_of_all_cells_V": {"mean": -0.834, "standard_error": 0.084, "cells": 120, "mean_from_the_stack_with_no_layer": -0.566}, "r2SCAN": {"vacuum_step_hafnia_less_silica_eV": 0.153, "slab_gap_eV": 2.322, "highest_filled_state_shares": {"Si": 0.0, "O": 0.42, "Hf": 0.04, "Dy": 0.0, "Ag": 0.54}, "lowest_empty_state_shares": {"Si": 0.23, "O": 0.54, "Hf": 0.0, "Dy": 0.01, "Ag": 0.22}, "threshold_shift_V": -1.549, "largest_force_left_eV_per_angstrom": 0.107, "dopants": {"Ag": {"effective_coordination_number": 3.87, "oxygen_bond_angstrom": 2.37, "share_of_its_oxygens_on_Si": 0.56, "share_of_its_oxygens_on_Hf": 0.44}, "Dy": {"effective_coordination_number": 5.98, "oxygen_bond_angstrom": 2.285, "share_of_its_oxygens_on_Si": 0.45, "share_of_its_oxygens_on_Hf": 0.6}}, "Si_O_Si_bridges": 42, "oxygens_on_one_Si": 12, "O_O_bonds": 0}, "structure_from_the_learned_potentials": {"cell_angstrom": [10.5, 10.5, 29.0], "elements": "Si O O Si O O O O O O O O O O Si O O O O Si O Si O Si O O O Si O O Si O Si Si O O O O O Si O O Si Si Si Si Si O O O O O O Si Si O O O Si Si Si Si O O O O O O Si Si O O O O Hf O O Hf Hf O O Hf O O O O O Hf Hf O O Hf Hf O O Hf O O O O O Hf O O O Hf Hf Hf O O Hf O O O Hf O O O O O O O O Hf O Hf Hf Hf Hf O O O O O O O O Hf Hf Hf Hf O O O Dy O Ag O Ag O Dy O O O O Dy Ag O Ag Dy", "tags": "1001111100110100100000001010110110011001000101000001100100111100111110012212212222211111122211212111212122211212122211221122112121112212122211111111111111111111", "positions_angstrom": [[6.796, 4.827, 9.487], [6.033, 1.217, 6.436], [3.886, 8.082, 8.752], [6.989, 0.869, 14.227], [1.378, 9.946, 11.441], [2.072, 4.169, 11.843], [10.184, 0.602, 9.774], [5.962, 4.369, 10.846], [4.447, 2.524, 8.162], [1.002, 2.716, 5.399], [7.018, 0.295, 12.694], [5.194, 6.792, 11.704], [8.086, 0.843, 8.121], [1.396, 7.821, 9.852], [3.244, 1.565, 8.692], [6.092, 9.52, 7.968], [8.088, 2.057, 14.29], [9.304, 9.105, 8.17], [6.905, 5.936, 6.164], [1.547, 9.244, 6.003], [5.449, 5.414, 8.415], [9.769, 4.477, 8.631], [0.288, 3.91, 7.531], [2.596, 6.413, 6.126], [5.03, 8.881, 13.254], [10.462, 9.365, 5.723], [8.03, 9.787, 10.4], [6.982, 0.121, 7.138], [5.532, 1.459, 14.653], [0.66, 2.086, 11.685], [2.14, 1.703, 6.014], [7.093, 5.545, 13.134], [9.083, 3.267, 14.771], [4.805, 9.402, 8.939], [7.857, 9.764, 6.07], [8.149, 3.847, 9.263], [0.417, 7.463, 12.271], [8.753, 5.523, 7.941], [1.642, 5.239, 5.528], [0.212, 0.564, 11.325], [5.622, 3.816, 6.263], [9.032, 7.354, 6.107], [8.516, 5.862, 6.377], [8.152, 9.817, 12.065], [4.952, 2.414, 6.612], [4.275, 2.166, 15.434], [9.152, 8.893, 6.535], [4.192, 6.049, 6.106], [2.104, 0.169, 5.462], [2.278, 7.878, 5.421], [9.487, 4.816, 5.516], [2.55, 2.282, 9.984], [9.558, 0.121, 12.343], [5.515, 5.344, 6.779], [2.284, 7.912, 8.503], [5.12, 9.292, 10.555], [2.138, 6.531, 7.681], [2.01, 1.713, 7.65], [8.895, 10.36, 9.147], [1.487, 8.31, 11.432], [1.424, 3.243, 10.737], [6.425, 5.726, 11.697], [3.814, 0.082, 8.53], [1.738, 9.137, 7.606], [0.251, 4.156, 9.922], [7.272, 7.31, 15.257], [7.374, 6.179, 10.354], [7.221, 10.015, 15.147], [4.651, 8.332, 11.805], [0.465, 4.179, 5.941], [3.65, 2.209, 5.664], [10.442, 2.664, 15.441], [7.281, 10.188, 23.535], [2.033, 3.177, 23.552], [7.451, 8.616, 19.487], [2.033, 10.182, 23.54], [4.476, 6.674, 23.601], [10.102, 10.426, 18.321], [5.906, 3.178, 22.061], [9.72, 3.181, 23.598], [7.28, 3.185, 23.528], [0.66, 10.183, 22.068], [9.722, 6.684, 23.592], [9.073, 5.459, 18.378], [10.052, 9.871, 16.35], [8.644, 10.275, 19.792], [2.141, 5.204, 14.83], [2.107, 4.739, 19.453], [7.456, 4.912, 19.434], [2.033, 6.684, 23.551], [4.477, 3.172, 23.596], [0.662, 3.184, 22.077], [0.058, 6.675, 17.806], [0.878, 3.209, 19.892], [10.046, 4.932, 21.783], [5.065, 10.417, 17.893], [2.069, 8.43, 21.588], [9.756, 7.101, 15.872], [2.92, 2.062, 14.585], [4.754, 3.701, 15.858], [7.317, 8.432, 21.583], [2.965, 5.955, 16.44], [10.044, 8.434, 21.777], [8.328, 4.106, 15.922], [2.072, 4.935, 21.595], [8.575, 8.433, 23.165], [3.325, 1.425, 23.174], [7.566, 1.536, 19.476], [1.136, 4.869, 17.584], [7.319, 4.94, 21.579], [2.186, 1.35, 19.489], [4.476, 10.175, 23.599], [4.404, 9.49, 16.274], [9.722, 10.183, 23.591], [8.572, 1.432, 23.162], [7.316, 1.433, 21.577], [6.355, 4.731, 17.763], [6.621, 6.766, 19.877], [10.045, 1.436, 21.778], [4.789, 1.426, 21.777], [0.856, 10.295, 19.947], [8.61, 3.22, 19.581], [4.794, 4.929, 21.786], [3.325, 8.424, 23.174], [6.759, 8.952, 17.572], [5.547, 8.477, 15.102], [8.572, 4.932, 23.166], [8.484, 8.673, 16.301], [5.907, 10.178, 22.066], [3.406, 2.993, 19.437], [0.982, 1.422, 17.904], [8.211, 8.328, 12.644], [2.069, 1.437, 21.589], [4.793, 8.426, 21.783], [3.491, 10.407, 19.059], [7.282, 6.684, 23.545], [6.07, 3.278, 19.922], [0.663, 6.683, 22.074], [5.912, 6.679, 22.071], [3.328, 4.926, 23.179], [4.919, 3.312, 18.119], [6.185, 1.609, 17.998], [9.235, 8.296, 18.282], [4.003, 1.625, 16.969], [9.969, 3.269, 17.762], [1.903, 7.412, 17.179], [3.114, 5.934, 12.932], [0.962, 6.47, 19.768], [1.413, 0.585, 15.66], [4.66, 6.69, 15.571], [9.16, 6.585, 13.715], [8.833, 1.363, 17.858], [6.079, 10.11, 19.846], [3.685, 5.116, 18.142], [9.677, 4.32, 13.648], [6.451, 5.193, 15.605], [9.334, 7.242, 10.512], [3.038, 8.062, 11.842], [2.438, 8.377, 19.253], [1.384, 3.465, 13.867]]}, "structure_after_r2SCAN": {"cell_angstrom": [10.5, 10.5, 29.0], "elements": "Si O O Si O O O O O O O O O O Si O O O O Si O Si O Si O O O Si O O Si O Si Si O O O O O Si O O Si Si Si Si Si O O O O O O Si Si O O O Si Si Si Si O O O O O O Si Si O O O O Hf O O Hf Hf O O Hf O O O O O Hf Hf O O Hf Hf O O Hf O O O O O Hf O O O Hf Hf Hf O O Hf O O O Hf O O O O O O O O Hf O Hf Hf Hf Hf O O O O O O O O Hf Hf Hf Hf O O O Dy O Ag O Ag O Dy O O O O Dy Ag O Ag Dy", "tags": "1001111100110100100000001010110110011001000101000001100100111100111110012212212222211111122211212111212122211212122211221122112121112212122211111111111111111111", "positions_angstrom": [[6.805, 4.888, 9.479], [6.033, 1.217, 6.436], [3.886, 8.082, 8.752], [7.03, 1.306, 13.972], [1.418, 10.078, 11.355], [2.177, 4.325, 11.651], [10.213, 0.683, 9.716], [5.983, 4.534, 10.869], [4.447, 2.524, 8.162], [1.002, 2.716, 5.399], [7.073, 0.648, 12.47], [5.238, 6.998, 11.658], [8.086, 0.843, 8.121], [1.429, 7.869, 9.863], [3.244, 1.565, 8.692], [6.092, 9.52, 7.968], [8.074, 2.542, 14.034], [9.304, 9.105, 8.17], [6.905, 5.936, 6.164], [1.547, 9.244, 6.003], [5.449, 5.414, 8.415], [9.769, 4.477, 8.631], [0.288, 3.91, 7.531], [2.596, 6.413, 6.126], [5.109, 9.196, 13.174], [10.462, 9.365, 5.723], [8.07, 9.851, 10.367], [6.982, 0.121, 7.138], [5.561, 1.851, 14.397], [0.697, 2.21, 11.634], [2.14, 1.703, 6.014], [7.164, 5.806, 13.028], [9.129, 3.729, 14.429], [4.805, 9.402, 8.939], [7.857, 9.764, 6.07], [8.133, 3.877, 9.278], [0.407, 7.655, 12.237], [8.753, 5.523, 7.941], [1.642, 5.239, 5.528], [0.25, 0.692, 11.272], [5.622, 3.816, 6.263], [9.032, 7.354, 6.107], [8.516, 5.862, 6.377], [8.164, 10.024, 12.016], [4.952, 2.414, 6.612], [4.332, 2.604, 15.177], [9.152, 8.893, 6.535], [4.192, 6.049, 6.106], [2.104, 0.169, 5.462], [2.278, 7.878, 5.421], [9.487, 4.816, 5.516], [2.567, 2.307, 9.96], [9.598, 0.273, 12.294], [5.515, 5.344, 6.779], [2.284, 7.912, 8.503], [5.143, 9.412, 10.523], [2.138, 6.531, 7.681], [2.01, 1.713, 7.65], [8.936, 10.395, 9.125], [1.523, 8.445, 11.416], [1.469, 3.322, 10.67], [6.471, 5.936, 11.614], [3.814, 0.082, 8.53], [1.738, 9.137, 7.606], [0.255, 4.2, 9.895], [7.356, 7.729, 15.137], [7.382, 6.311, 10.232], [7.329, 10.491, 14.904], [4.667, 8.531, 11.812], [0.465, 4.179, 5.941], [3.65, 2.209, 5.664], [10.43, 3.136, 15.208], [7.425, 10.789, 23.185], [2.177, 3.778, 23.202], [7.582, 9.192, 19.151], [2.178, 10.783, 23.19], [4.621, 7.275, 23.251], [10.226, 11.027, 17.961], [6.05, 3.778, 21.711], [9.865, 3.782, 23.248], [7.425, 3.786, 23.178], [0.805, 10.784, 21.719], [9.866, 7.285, 23.242], [9.198, 6.009, 18.025], [10.179, 10.386, 16.018], [8.775, 10.86, 19.43], [2.181, 5.636, 14.546], [2.26, 5.313, 19.141], [7.578, 5.489, 19.084], [2.177, 7.285, 23.201], [4.621, 3.773, 23.246], [0.807, 3.784, 21.728], [0.183, 7.257, 17.552], [1.003, 3.807, 19.535], [10.19, 5.533, 21.433], [5.17, 10.982, 17.644], [2.213, 9.031, 21.239], [9.912, 7.627, 15.611], [2.97, 2.423, 14.352], [4.806, 4.152, 15.514], [7.462, 9.032, 21.234], [2.983, 6.461, 16.147], [10.188, 9.034, 21.427], [8.481, 4.83, 15.423], [2.216, 5.536, 21.246], [8.72, 9.033, 22.816], [3.469, 2.026, 22.824], [7.701, 2.117, 19.126], [1.282, 5.454, 17.269], [7.463, 5.541, 21.23], [2.299, 1.943, 19.146], [4.62, 10.776, 23.249], [4.43, 9.993, 16.1], [9.866, 10.783, 23.242], [8.716, 2.033, 22.813], [7.46, 2.034, 21.227], [6.485, 5.233, 17.419], [6.754, 7.346, 19.524], [10.189, 2.036, 21.429], [4.934, 2.026, 21.427], [0.978, 10.889, 19.587], [8.738, 3.802, 19.246], [4.939, 5.529, 21.436], [3.469, 9.025, 22.824], [6.838, 9.467, 17.24], [5.641, 8.932, 15.051], [8.717, 5.533, 22.816], [8.616, 9.164, 15.994], [6.051, 10.779, 21.716], [3.529, 3.583, 19.14], [1.104, 2.014, 17.555], [8.191, 8.56, 12.634], [2.213, 2.038, 21.239], [4.937, 9.027, 21.433], [3.647, 11.018, 18.852], [7.427, 7.284, 23.195], [6.198, 3.856, 19.577], [0.808, 7.284, 21.724], [6.056, 7.279, 21.721], [3.472, 5.526, 22.829], [5.031, 3.854, 17.818], [6.309, 2.167, 17.652], [9.344, 8.854, 17.973], [4.076, 2.145, 16.737], [10.12, 3.85, 17.465], [2.0, 7.983, 16.834], [3.432, 5.914, 12.71], [1.089, 7.054, 19.451], [1.509, 0.914, 15.265], [4.715, 7.168, 15.339], [9.227, 6.817, 13.678], [8.954, 1.96, 17.507], [6.23, 10.697, 19.51], [3.823, 5.681, 17.818], [9.801, 4.617, 13.22], [6.458, 5.666, 15.288], [9.33, 7.373, 10.552], [3.067, 8.228, 11.859], [2.603, 8.974, 18.902], [1.438, 3.844, 13.704]]}, "notes_on_the_results": {"known_limit": "Where our DFT code holds a lanthanide's 4f shell in the core, it uses pslibrary's PAW files with an added f projector. That projector was set by agreement with VASP, so a repeat in VASP isn't wholly independent. "}, "run_times": ["melt and quench of 2 cells with the learned potential PET-MAD, 64 runs (160 atoms): 2,062 to 4,887 s each on 4 vCPUs (AMD EPYC, Intel Xeon).", "r²SCAN relaxation in our DFT code, 120 runs (160 atoms): 135 to 909 s each on 16 vCPUs (AMD EPYC, Intel Xeon).", "HSE06 single point in our DFT code, 3 runs (160 atoms): 547 to 818 s each on 16 vCPUs (AMD EPYC)."]}